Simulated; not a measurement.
{"reaction": "In(Me-amd) → In + Me-amd", "what": "Loss of Me-amd from (N,N'-dimethylacetamidinato)indium as a radical, in the gas", "ligands": {"Me-amd": "N,N'-dimethylacetamidinato"}, "about": "Each species is calculated as one uncharged molecule in vacuum, in its lowest form found, whatever its form in a real solid, liquid or vapour. Molecules are chosen to fill series, and some have never been made.", "series": ["Loss of Me-amd from M(Me-amd) as a radical, in the gas", "Loss of X from InX as a radical, in the gas"], "method": {"program": "The DFT code, in Gaussian basis sets, with all electrons and scalar relativity (X2C).", "structures": "Shapes, conformers and spins were searched with the learned potential OrbMol-v2. The lowest few of each spin were then relaxed in PBE0-D3(BJ), which also gave the harmonic vibrations. That used x2c-TZVPPall on C and H, and the energies' basis on other atoms.", "energies": "Single points on those structures, each with a search for lower electronic states, in x2c-TZVPPall (quadruple zeta from K on) with added diffuse functions, and with no counterpoise correction. Open shells are unrestricted, and so is a singlet where that lowers it. Each species has the spin that is lowest in ωB97M-V, which is the main method. ωB97M(2) is a double hybrid.", "CCSD(T)": "On restricted Hartree–Fock orbitals, in x2c-TZVPPall, plus MP2's change on going to x2c-QZVPPall with added diffuse functions. Hf to Hg instead have cc-pwCVTZ-PP and cc-pwCVQZ-PP, with core potentials. The valence is correlated, with any shells just under it, and the rest is frozen. It isn't extrapolated to a complete basis. Where CCSD(T)'s reference wasn't Hartree–Fock's lowest determinant, both runs of MP2 kept that reference, by maximum overlap. ", "thermal_terms": "An ideal gas at 1 bar, of rigid rotors with PBE0-D3(BJ)'s unscaled harmonic vibrations. The entropy of modes under about 100 cm⁻¹ is damped by Grimme's formula. Only one conformer counts, so entropies and free energies of floppy molecules are rough. All the methods share these terms, and the spin–orbit shift.", "charges_and_bond_orders": "Intrinsic charges and spin populations come from the DFT code's own form of intrinsic atomic orbitals, and bond orders are Wiberg–Mayer indices in similar orbitals.", "spin_orbit_coupling": "Only degenerate radicals' first-order lowering is counted, from their PBE0 orbitals, or for a free atom from the DFT code's built-in PBE atom."}, "check_against_measurements": "This reaction counts as unchecked, as the check had too few cases like it. On 36 measured main-group bond enthalpies (nearly all to H, halogens or alkyls, and none of them to Ga or In), ωB97M-V is off by a mean of 10 kJ/mol (3.1%), and passes the marks that were set beforehand.", "check_of_the_search": "Of 139 random reactions that were searched again, with 2.5 times the effort and other random starts, 0 of 263 species and 2 of 32 saddles came out over 4 kJ/mol lower. The largest fall in a barrier was 41 kJ/mol (13%). The reaction enthalpies moved by a mean of 0.1 kJ/mol (0.04%). That leaves out 1 whose repeat hadn't ended.", "doubts": ["In has a degenerate ground state, whose spin–orbit lowering (about 19 kJ/mol to first order) is treated only roughly, and may be missed in part or wholly. Every method shares that error.", "Some of these results are doubtful; see the notes after them."], "products_less_reactants": {"enthalpy_at_298_K_kJ_per_mol": {"ωB97M-V": 310.9, "PBE0-D3(BJ)": 302.4, "r²SCAN-D4": 301.5, "ωB97M(2)": 320.9, "CCSD(T)": 315.6}, "agreement": "The 5 values agree on its sign. They span 19 kJ/mol, or 6% of ωB97M-V's.", "its_parts_kJ_per_mol": {"ωB97M-V electronic energy": 335.6, "spin–orbit shift": -18.9, "PBE0-D3(BJ) zero-point energy": -6.8, "heating to 298 K": 1.0}, "PBE0-D3(BJ)_entropy_at_298_K_J_per_mol_K": 128, "ωB97M-V_Gibbs_energy_at_1_bar_kJ_per_mol": {"298 K": 273, "500 K": 246, "700 K": 219}, "D3(BJ)_dispersion's_part_of_PBE0's_value_kJ_per_mol": 9.4}, "the_broken_bond_in_PBE0-D3(BJ)": {"ligand": "Me-amd", "binds": "by 2 of its 2 possible donor atoms", "distances_Å": {"In–N": [2.311, 2.317]}, "sum_of_those_bonds'_orders": 0.95, "ligand's_intrinsic_charge_e": -0.39, "ligand's_Bader_charge_e": -0.65, "electronic_energy_to_part_the_unrelaxed_fragments_kJ_per_mol": 349, "their_relaxation_afterwards_kJ_per_mol": {"the rest": 0, "the ligand": -24}}, "ceilings_on_the_rate": {"method": "A rough ceiling, as no path was searched: the equilibrium constant, times the rate at which the two products would rejoin if every collision of hard spheres 5 Å across did so, and at most kT/h. A barrier to rejoining, a change of spin or the need to line up makes the real rate lower, perhaps by powers of ten. It's the forward rate alone, in the high-pressure limit, so a small molecule at a reactor's pressure can be far slower, and a surface far faster. The rates aren't checked against measurements, and an error of 10 kJ/mol changes one 8-fold at 300 °C. The methods share their entropies, whose error can be tenfold too, and isn't in the spread.", "200 °C": {"log10_of_the_rate_per_s": {"ωB97M-V": -17.8, "PBE0-D3(BJ)": -16.9, "r²SCAN-D4": -16.8, "ωB97M(2)": -18.9, "CCSD(T)": -18.3}, "spread_across_methods_in_powers_of_ten": 2.1, "in_ωB97M-V": {"set_by": "the products' parting", "ΔH_kJ_per_mol": 311, "log10_of_the_prefactor_of_exp(−ΔH/RT)_per_s": 16.5}}, "300 °C": {"log10_of_the_rate_per_s": {"ωB97M-V": -11.8, "PBE0-D3(BJ)": -11.1, "r²SCAN-D4": -11.0, "ωB97M(2)": -12.7, "CCSD(T)": -12.3}, "spread_across_methods_in_powers_of_ten": 1.8, "in_ωB97M-V": {"set_by": "the products' parting", "ΔH_kJ_per_mol": 311, "log10_of_the_prefactor_of_exp(−ΔH/RT)_per_s": 16.5}}, "400 °C": {"log10_of_the_rate_per_s": {"ωB97M-V": -7.6, "PBE0-D3(BJ)": -7.0, "r²SCAN-D4": -6.9, "ωB97M(2)": -8.4, "CCSD(T)": -8.0}, "spread_across_methods_in_powers_of_ten": 1.5, "in_ωB97M-V": {"set_by": "the products' parting", "ΔH_kJ_per_mol": 311, "log10_of_the_prefactor_of_exp(−ΔH/RT)_per_s": 16.5}}}, "species": [{"species": "In(Me-amd)", "name": "(N,N'-dimethylacetamidinato)indium", "formula": "C4H9InN2", "spin": "singlet", "spins_tried": ["singlet", "triplet"], "starts_relaxed": {"by the learned potential": 30, "by DFT, until clearly higher": 2}, "in_PBE0-D3(BJ)": {"bonds_to_the_centre": [{"ligand": "Me-amd", "count": 1, "binds": "by 2 of its 2 possible donor atoms", "distances_Å": {"In–N": [2.311, 2.317]}, "sum_of_those_bonds'_orders": 0.95, "ligand's_intrinsic_charge_e": -0.39}], "angles_degrees": {"N–In–N": [58]}, "centre's_charge_e": {"intrinsic": 0.39, "Bader": 0.65}, "dipole_moment_D": 1.99, "highest_filled_level_eV": -5.61, "orbital_gap_eV": 4.47, "zero_point_energy_kJ_per_mol": 340.9, "entropy_at_298_K_J_per_mol_K": 408, "strongest_harmonic_infrared_bands_[cm⁻¹,km/mol]": [[1249, 124], [1433, 148], [1543, 60], [1588, 385], [2980, 261]], "atoms_Å": "In 0.000 0.000 0.000; C -2.666 2.368 -0.194; N -2.041 1.097 0.030; C -2.713 0.020 0.395; C -4.195 -0.002 0.619; N -1.974 -1.066 0.555; C -2.547 -2.319 0.950; H -3.158 2.772 0.700; H -1.901 3.090 -0.486; H -3.409 2.350 -1.002; H -4.413 -0.322 1.641; H -4.653 0.969 0.451; H -4.661 -0.731 -0.047; H -3.036 -2.280 1.933; H -1.756 -3.068 1.017; H -3.288 -2.700 0.234"}}, {"species": "In", "name": "indium atom", "formula": "In", "spin": "doublet", "⟨S²⟩_in_ωB97M-V": 0.753, "spins_tried": ["doublet", "quartet"], "in_PBE0-D3(BJ)": {"centre's_intrinsic_spin_population": 1.0, "dipole_moment_D": 0.0, "highest_filled_level_eV": -3.6, "orbital_gap_eV": 1.68, "zero_point_energy_kJ_per_mol": 0.0, "entropy_at_298_K_J_per_mol_K": 174, "atoms_Å": "In 0.000 0.000 0.000"}}, {"species": "Me-amd", "name": "the neutral radical of the N,N'-dimethylacetamidinato ligand", "formula": "C4H9N2", "smiles": "C[N]C(C)=NC", "spin": "doublet", "⟨S²⟩_in_ωB97M-V": 0.786}], "notes_on_the_results": {"doubts": ["The DFT code warned of Me-amd in CCSD(T) (reference not lowest), so that method's value is less sure."]}, "run_times": ["search over shapes, conformers and spins, with the learned potential OrbMol-v2, 2 runs (15 to 16 atoms): 58 to 89 s each on 4 vCPUs (AMD EPYC).", "PBE0-D3(BJ) relaxations and vibrations, in the DFT code (16 atoms): 181 s on 8 vCPUs (AMD EPYC).", "single points in four functionals, with PBE0's charges and bond orders, in the DFT code (16 atoms): 93 s on 8 vCPUs (AMD EPYC).", "PBE0-D3(BJ) relaxations and vibrations, in the DFT code, 2 runs (1 to 15 atoms): 20 to 69 s each on 4 vCPUs (AMD EPYC).", "single points in four functionals, with PBE0's charges and bond orders, in the DFT code, 2 runs (1 to 15 atoms): 30 to 68 s each on 4 vCPUs (AMD EPYC).", "PBE0 single points without and with spin–orbit coupling, in the DFT code, 3 runs (1 to 16 atoms): 10 to 29 s each on 4 vCPUs (AMD EPYC).", "CCSD(T) in a triple-zeta basis, and MP2 in a quadruple-zeta one, in the DFT code, 3 runs (15 to 16 atoms): 167 to 522 s each on 16 vCPUs (AMD EPYC).", "CCSD(T) in a triple-zeta basis, and MP2 in a quadruple-zeta one, in the DFT code (1 atoms): 14 s on 4 vCPUs (AMD EPYC).", "PBE0-D3(BJ) single points of the two unrelaxed fragments, in the DFT code (1 atoms): 8 s on 4 vCPUs (AMD EPYC)."]}